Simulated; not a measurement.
{"formula": "Cs2Tl4O7", "space_group": "P-31m", "property": "orbital make-up of the electronic states", "method": {"name": "r²SCAN, with Löwdin's projections of the states", "program": "our DFT code", "known_error": "In our tests on 61 crystals, our DFT code and VASP agreed within 0.05 eV on a centre and 1 point on a share nine times in ten, but another choice of orbitals often changes a share by 10 to 60% of itself, and typically moves a centre by 0.1 eV, or by 0.3 for an early metal's d and 0.7 for a metal's p."}, "notes": ["Our DFT code projects the states on free atoms' orbitals, made orthogonal by Löwdin's method, and our own script averages over energy, so counts and shares are approximate.", "A shell's centre is the mean energy of the middle 80% of its filled states, over all its element's atoms, and its marks are the means around their 10% and 90% points. Its count includes its share of the bonds, so a formally empty shell has one too.", "What a shell has below the lowest energy that is counted, as in the 2s bands of N, O and F, is left out, so its count can be short.", "Energies are from the valence-band top, and states are counted down to −12 eV, or −17 for Cs 5p and Tl 6s. A shell may have gaps between its marks, so its centre is a mean and needn't be a level. Weight in a distant band can pull a mark far out, and the centre too.", "The shares of the highest filled and the lowest empty state are means over any states that are degenerate with them. Those within 0.3 eV can differ, since a flatter band nearby can outweigh that state.", "The rest of the states lies in shells that aren't named, such as most elements' outer s, or in no orbital, as between the atoms. Most metals' empty p shells aren't projected on, so their neighbours' counts and shares take in part of that weight.", "The empty d shell of Cs isn't projected on, so the other atoms' shares take in part of that weight.", "These states are calculated without spin–orbit coupling, which would split Cs 5p and Tl 6p."], "caution": "The crystal's structure or ground state is in some doubt; see the notes after the results.", "values": {"filled_shells": {"Cs 5p": {"electrons_per_atom": 5.9, "centre_eV": -7.11, "lower_mark_eV": -8.2, "upper_mark_eV": -6.0}, "Tl 6s": {"electrons_per_atom": 0.8, "centre_eV": -4.86, "lower_mark_eV": -6.4, "upper_mark_eV": -3.5}, "Tl 6p": {"electrons_per_atom": 0.8, "centre_eV": -2.52, "lower_mark_eV": -6.9, "upper_mark_eV": -1.0}, "O 2p": {"electrons_per_atom": 5.0, "centre_eV": -1.55, "lower_mark_eV": -5.1, "upper_mark_eV": -0.3}}, "shares_within_0.3_eV_of_the_valence_band_top_percent": {"O 2p": 92, "Tl 6p": 1, "the rest": 7}, "shares_within_0.3_eV_of_the_conduction_band_bottom_percent": {"O 2p": 42, "Tl 6s": 28, "Tl 6p": 1, "the rest": 30}, "shares_of_the_highest_filled_state_percent": {"O 2p": 92, "the rest": 8}, "shares_of_the_lowest_empty_state_percent": {"O 2p": 35, "Tl 6s": 30, "the rest": 35}}, "structure": {"cell": {"a": 5.943, "c": 7.633}, "sites": [["Cs", "2c", "1/3", "2/3", 0], ["Tl", "2d", "1/3", "2/3", 0.5], ["Tl", "2e", 0, 0, 0.2809], ["O", "1a", 0, 0, 0], ["O", "6k", 0.3586, 0, 0.3344]], "relaxed_in": "r²SCAN", "starting_structure": "a calculated one, made by putting other elements into a structure from the Materials Project or the Crystallography Open Database and relaxing it with the learned potential PET-OMat"}, "ground_state": {"method": "r²SCAN", "program": "our DFT code", "energy_above_hull_meV_per_atom": 14, "magnetic_order": "none"}, "notes_on_the_results": {"notes": ["The highest energy at which Cs 5p holds most of the states is −5.97 eV, with no empty range between that and the next filled states.", "The remaining notes are on the crystal's structure and ground state.", "In r²SCAN, a gap as narrow as this crystal's is often half the real one, or less."]}, "run_times": {"this_property": ["Our DFT code, r²SCAN single point with density of states (13 atoms, 144 k-points, 968-point k-mesh for the density of states): 34 s on 16 vCPUs (Intel Xeon)."]}}